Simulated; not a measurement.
{"formula": "ZnV2O6", "space_group": "Pbcn", "property": "infrared spectrum", "method": {"name": "r²SCAN, from the harmonic vibrations at Γ and the Born charges", "program": "dft", "known_error": "In our tests of r²SCAN on 200 measured infrared and Raman lines of 41 crystals, half of the frequencies were within 1.6% and nine in ten within 7%, soft ones worst, but no intensity was compared with a measurement."}, "notes": ["By symmetry, the optical modes are 13Ag + 14B1g + 13B2g + 14B3g, seen in Raman spectra alone; 13B1u + 12B2u + 13B3u, seen in infrared spectra alone; and 13Au, seen in neither.", "Only a few kinds of bond are examined in naming a mode's motion, so it may also stretch others.", "The lines are at their harmonic, transverse frequencies. Stability away from Γ wasn't calculated. Intensities are areas, averaged over directions and for a mole of the formula as it's written. A relative one has the largest as 100, and is null where symmetry forbids the line. Brackets give the direction of the field that is absorbed. Only the main shares of the kinetic energy are given.", "The remaining notes are on the crystal's structure and ground state.", "In our tests on thirteen oxides of pentavalent V, the gap in r²SCAN was from 13% narrower than the measured one to 30% wider, and more often wider."], "caution": "Some of these results are doubtful; see the notes after them.", "structure": {"cell": {"a": 13.515, "b": 5.589, "c": 4.778}, "sites": [["Zn", "4c", 0, 0.188, 0.25], ["V", "8d", 0.1627, 0.3158, 0.7464], ["O", "8d", 0.0837, 0.1247, 0.5988], ["O", "8d", 0.0984, 0.3997, 0.0516], ["O", "8d", 0.2467, 0.3644, 0.4046]], "relaxed_in": "r²SCAN", "starting_structure": "a calculated one from the Materials Cloud three-dimensional crystals database, as copied in the data set Massive Atomic Diversity"}, "values": {"infrared_active_lines": 38, "strongest_line_cm-1": 589, "its_intensity_km_per_mol": 2279, "total_intensity_km_per_mol": 12918, "highest_polar_longitudinal_frequency_cm-1": 928, "lines": [{"frequency_cm-1": 68, "symmetry": "Au", "relative_intensity": null, "raman_active": false, "kinetic_energy": "Zn 46%, O 27%, V 26%"}, {"frequency_cm-1": 68, "symmetry": "B3g", "relative_intensity": null, "raman_active": true, "kinetic_energy": "V 53%, O 41%"}, {"frequency_cm-1": 88, "symmetry": "Ag", "relative_intensity": null, "raman_active": true, "kinetic_energy": "V 50%, O 36%"}, {"frequency_cm-1": 113, "symmetry": "B3u (∥ a)", "relative_intensity": 1, "raman_active": false, "kinetic_energy": "Zn 61%, V 22%, O 18%"}, {"frequency_cm-1": 115, "symmetry": "B2u (∥ b)", "relative_intensity": 0, "raman_active": false, "kinetic_energy": "Zn 54%, V 34%"}, {"frequency_cm-1": 116, "symmetry": "B1g", "relative_intensity": null, "raman_active": true, "kinetic_energy": "Zn 36%, V 34%, O 29%"}, {"frequency_cm-1": 119, "symmetry": "B3g", "relative_intensity": null, "raman_active": true, "kinetic_energy": "Zn 61%, V 32%"}, {"frequency_cm-1": 119, "symmetry": "B2g", "relative_intensity": null, "raman_active": true, "kinetic_energy": "Zn 73%, V 19%"}, {"frequency_cm-1": 140, "symmetry": "Ag", "relative_intensity": null, "raman_active": true, "kinetic_energy": "Zn 74%, O 18%"}, {"frequency_cm-1": 151, "symmetry": "B1g", "relative_intensity": null, "raman_active": true, "kinetic_energy": "Zn 62%, V 27%"}, {"frequency_cm-1": 159, "symmetry": "B3u (∥ a)", "relative_intensity": 21, "raman_active": false, "kinetic_energy": "Zn 57%, O 37%"}, {"frequency_cm-1": 160, "symmetry": "Au", "relative_intensity": null, "raman_active": false, "kinetic_energy": "Zn 48%, V 27%, O 25%"}, {"frequency_cm-1": 163, "symmetry": "B3g", "relative_intensity": null, "raman_active": true, "kinetic_energy": "Zn 72%, O 21%"}, {"frequency_cm-1": 164, "symmetry": "B2g", "relative_intensity": null, "raman_active": true, "kinetic_energy": "V 51%, O 48%"}, {"frequency_cm-1": 166, "symmetry": "B1g", "relative_intensity": null, "raman_active": true, "kinetic_energy": "Zn 70%, O 25%"}, {"frequency_cm-1": 169, "symmetry": "B1u (∥ c)", "relative_intensity": 0, "raman_active": false, "kinetic_energy": "Zn 62%, O 22%, V 15%"}, {"frequency_cm-1": 178, "symmetry": "B1u (∥ c)", "relative_intensity": 5, "raman_active": false, "kinetic_energy": "Zn 66%, O 22%"}, {"frequency_cm-1": 188, "symmetry": "B2u (∥ b)", "relative_intensity": 2, "raman_active": false, "kinetic_energy": "V 56%, O 39%"}, {"frequency_cm-1": 198, "symmetry": "B3g", "relative_intensity": null, "raman_active": true, "kinetic_energy": "V 42%, O 29%, Zn 28%"}, {"frequency_cm-1": 198, "symmetry": "B1u (∥ c)", "relative_intensity": 23, "raman_active": false, "kinetic_energy": "O 69%, V 21%"}, {"frequency_cm-1": 211, "symmetry": "B3u (∥ a)", "relative_intensity": 0, "raman_active": false, "kinetic_energy": "O 81%"}, {"frequency_cm-1": 213, "symmetry": "B2g", "relative_intensity": null, "raman_active": true, "kinetic_energy": "O 43%, V 39%, Zn 18%"}, {"frequency_cm-1": 221, "symmetry": "B3u (∥ a)", "relative_intensity": 3, "raman_active": false, "kinetic_energy": "V 40%, Zn 33%, O 27%"}, {"frequency_cm-1": 221, "symmetry": "Ag", "relative_intensity": null, "raman_active": true, "kinetic_energy": "O 76%, V 19%"}, {"frequency_cm-1": 226, "symmetry": "B1g", "relative_intensity": null, "raman_active": true, "kinetic_energy": "O 51%, V 43%"}, {"frequency_cm-1": 231, "symmetry": "B2u (∥ b)", "relative_intensity": 27, "raman_active": false, "kinetic_energy": "O 80%"}, {"frequency_cm-1": 239, "symmetry": "B1u (∥ c)", "relative_intensity": 21, "raman_active": false, "kinetic_energy": "O 51%, V 47%"}, {"frequency_cm-1": 240, "symmetry": "B3g", "relative_intensity": null, "raman_active": true, "kinetic_energy": "O 80%"}, {"frequency_cm-1": 240, "symmetry": "Au", "relative_intensity": null, "raman_active": false, "kinetic_energy": "V 53%, O 47%"}, {"frequency_cm-1": 247, "symmetry": "Ag", "relative_intensity": null, "raman_active": true, "kinetic_energy": "V 52%, O 46%"}, {"frequency_cm-1": 254, "symmetry": "B2g", "relative_intensity": null, "raman_active": true, "kinetic_energy": "O 58%, V 37%"}, {"frequency_cm-1": 274, "symmetry": "Au", "relative_intensity": null, "raman_active": false, "kinetic_energy": "V 55%, O 41%"}, {"frequency_cm-1": 275, "symmetry": "B2u (∥ b)", "relative_intensity": 25, "raman_active": false, "kinetic_energy": "O 54%, V 44%"}, {"frequency_cm-1": 279, "symmetry": "Ag", "relative_intensity": null, "raman_active": true, "kinetic_energy": "O 80%, V 17%"}, {"frequency_cm-1": 283, "symmetry": "B1u (∥ c)", "relative_intensity": 34, "raman_active": false, "kinetic_energy": "O 72%, V 21%"}, {"frequency_cm-1": 286, "symmetry": "B1g", "relative_intensity": null, "raman_active": true, "kinetic_energy": "V 43%, O 43%"}, {"frequency_cm-1": 293, "symmetry": "B2g", "relative_intensity": null, "raman_active": true, "kinetic_energy": "O 83%, V 17%"}, {"frequency_cm-1": 297, "symmetry": "B1u (∥ c)", "relative_intensity": 0, "raman_active": false, "kinetic_energy": "O 73%, V 26%"}, {"frequency_cm-1": 298, "symmetry": "B3g", "relative_intensity": null, "raman_active": true, "kinetic_energy": "O 51%, V 33%, Zn 17%"}, {"frequency_cm-1": 298, "symmetry": "B2u (∥ b)", "relative_intensity": 0, "raman_active": false, "kinetic_energy": "O 91%"}, {"frequency_cm-1": 308, "symmetry": "B3g", "relative_intensity": null, "raman_active": true, "kinetic_energy": "O 92%"}, {"frequency_cm-1": 309, "symmetry": "B1g", "relative_intensity": null, "raman_active": true, "kinetic_energy": "O 86%"}, {"frequency_cm-1": 309, "symmetry": "B3u (∥ a)", "relative_intensity": 2, "raman_active": false, "kinetic_energy": "O 51%, V 43%"}, {"frequency_cm-1": 322, "symmetry": "Ag", "relative_intensity": null, "raman_active": true, "kinetic_energy": "O 54%, V 46%"}, {"frequency_cm-1": 325, "symmetry": "Au", "relative_intensity": null, "raman_active": false, "kinetic_energy": "O 96%"}, {"frequency_cm-1": 327, "symmetry": "Ag", "relative_intensity": null, "raman_active": true, "kinetic_energy": "O 74%, V 25%"}, {"frequency_cm-1": 327, "symmetry": "B3u (∥ a)", "relative_intensity": 0, "raman_active": false, "kinetic_energy": "O 65%, V 29%"}, {"frequency_cm-1": 331, "symmetry": "B1u (∥ c)", "relative_intensity": 12, "raman_active": false, "kinetic_energy": "O 82%"}, {"frequency_cm-1": 335, "symmetry": "Au", "relative_intensity": null, "raman_active": false, "kinetic_energy": "O 81%, V 19%"}, {"frequency_cm-1": 338, "symmetry": "B2g", "relative_intensity": null, "raman_active": true, "kinetic_energy": "O 66%, V 34%"}, {"frequency_cm-1": 343, "symmetry": "B3u (∥ a)", "relative_intensity": 5, "raman_active": false, "kinetic_energy": "O 79%, V 16%"}, {"frequency_cm-1": 344, "symmetry": "B2g", "relative_intensity": null, "raman_active": true, "kinetic_energy": "O 81%, V 19%"}, {"frequency_cm-1": 348, "symmetry": "B1g", "relative_intensity": null, "raman_active": true, "kinetic_energy": "O 72%, V 24%"}, {"frequency_cm-1": 355, "symmetry": "B1u (∥ c)", "relative_intensity": 5, "raman_active": false, "kinetic_energy": "O 58%, V 33%"}, {"frequency_cm-1": 360, "symmetry": "Ag", "relative_intensity": null, "raman_active": true, "kinetic_energy": "O 95%"}, {"frequency_cm-1": 375, "symmetry": "Au", "relative_intensity": null, "raman_active": false, "kinetic_energy": "O 66%, V 34%"}, {"frequency_cm-1": 380, "symmetry": "B1g", "relative_intensity": null, "raman_active": true, "kinetic_energy": "O 64%, V 32%"}, {"frequency_cm-1": 393, "symmetry": "B3g", "relative_intensity": null, "raman_active": true, "kinetic_energy": "O 83%"}, {"frequency_cm-1": 396, "symmetry": "Au", "relative_intensity": null, "raman_active": false, "kinetic_energy": "O 84%, V 16%"}, {"frequency_cm-1": 397, "symmetry": "B1g", "relative_intensity": null, "raman_active": true, "kinetic_energy": "O 88%"}, {"frequency_cm-1": 403, "symmetry": "B3g", "relative_intensity": null, "raman_active": true, "kinetic_energy": "O 87%"}, {"frequency_cm-1": 404, "symmetry": "B2u (∥ b)", "relative_intensity": 10, "raman_active": false, "kinetic_energy": "O 81%, V 18%"}, {"frequency_cm-1": 418, "symmetry": "Ag", "relative_intensity": null, "raman_active": true, "kinetic_energy": "O 87%"}, {"frequency_cm-1": 418, "symmetry": "B2u (∥ b)", "relative_intensity": 0, "raman_active": false, "kinetic_energy": "O 94%"}, {"frequency_cm-1": 422, "symmetry": "B3u (∥ a)", "relative_intensity": 3, "raman_active": false, "kinetic_energy": "O 93%"}, {"frequency_cm-1": 422, "symmetry": "B1u (∥ c)", "relative_intensity": 0, "raman_active": false, "kinetic_energy": "O 89%"}, {"frequency_cm-1": 428, "symmetry": "B2g", "relative_intensity": null, "raman_active": true, "kinetic_energy": "O 94%"}, {"frequency_cm-1": 454, "symmetry": "B1g", "relative_intensity": null, "raman_active": true, "kinetic_energy": "O 98%"}, {"frequency_cm-1": 456, "symmetry": "Au", "relative_intensity": null, "raman_active": false, "kinetic_energy": "O 97%"}, {"frequency_cm-1": 462, "symmetry": "B3g", "relative_intensity": null, "raman_active": true, "kinetic_energy": "O 86%"}, {"frequency_cm-1": 466, "symmetry": "B2u (∥ b)", "relative_intensity": 2, "raman_active": false, "kinetic_energy": "O 98%"}, {"frequency_cm-1": 467, "symmetry": "B3u (∥ a)", "relative_intensity": 6, "raman_active": false, "kinetic_energy": "O 88%"}, {"frequency_cm-1": 474, "symmetry": "B2g", "relative_intensity": null, "raman_active": true, "kinetic_energy": "O 92%"}, {"frequency_cm-1": 478, "symmetry": "Ag", "relative_intensity": null, "raman_active": true, "kinetic_energy": "O 95%"}, {"frequency_cm-1": 490, "symmetry": "B2g", "relative_intensity": null, "raman_active": true, "kinetic_energy": "O 87%"}, {"frequency_cm-1": 492, "symmetry": "B3g", "relative_intensity": null, "raman_active": true, "kinetic_energy": "O 65%, V 35%"}, {"frequency_cm-1": 493, "symmetry": "B3u (∥ a)", "relative_intensity": 3, "raman_active": false, "kinetic_energy": "O 91%"}, {"frequency_cm-1": 497, "symmetry": "B1u (∥ c)", "relative_intensity": 6, "raman_active": false, "kinetic_energy": "O 93%"}, {"frequency_cm-1": 498, "symmetry": "B2u (∥ b)", "relative_intensity": 42, "raman_active": false, "kinetic_energy": "O 60%, V 40%"}, {"frequency_cm-1": 503, "symmetry": "B1g", "relative_intensity": null, "raman_active": true, "kinetic_energy": "O 83%, V 16%"}, {"frequency_cm-1": 537, "symmetry": "Au", "relative_intensity": null, "raman_active": false, "kinetic_energy": "O 90%"}, {"frequency_cm-1": 589, "symmetry": "B1u (∥ c)", "relative_intensity": 100, "raman_active": false, "kinetic_energy": "O 90%", "motion": "stretches V–O"}, {"frequency_cm-1": 595, "symmetry": "Ag", "relative_intensity": null, "raman_active": true, "kinetic_energy": "O 90%", "motion": "stretches V–O"}, {"frequency_cm-1": 605, "symmetry": "Au", "relative_intensity": null, "raman_active": false, "kinetic_energy": "O 80%, V 20%", "motion": "stretches V–O"}, {"frequency_cm-1": 606, "symmetry": "B1g", "relative_intensity": null, "raman_active": true, "kinetic_energy": "O 79%, V 21%", "motion": "stretches V–O"}, {"frequency_cm-1": 635, "symmetry": "B3g", "relative_intensity": null, "raman_active": true, "kinetic_energy": "O 96%", "motion": "stretches V–O"}, {"frequency_cm-1": 645, "symmetry": "B3u (∥ a)", "relative_intensity": 37, "raman_active": false, "kinetic_energy": "O 74%, V 26%", "motion": "stretches V–O"}, {"frequency_cm-1": 650, "symmetry": "B2u (∥ b)", "relative_intensity": 22, "raman_active": false, "kinetic_energy": "O 97%", "motion": "stretches V–O"}, {"frequency_cm-1": 691, "symmetry": "B1u (∥ c)", "relative_intensity": 18, "raman_active": false, "kinetic_energy": "O 71%, V 29%", "motion": "stretches V–O"}, {"frequency_cm-1": 704, "symmetry": "B2g", "relative_intensity": null, "raman_active": true, "kinetic_energy": "O 80%, V 20%", "motion": "stretches V–O"}, {"frequency_cm-1": 720, "symmetry": "Au", "relative_intensity": null, "raman_active": false, "kinetic_energy": "O 76%, V 24%", "motion": "stretches V–O"}, {"frequency_cm-1": 727, "symmetry": "Ag", "relative_intensity": null, "raman_active": true, "kinetic_energy": "O 72%, V 28%", "motion": "stretches V–O"}, {"frequency_cm-1": 742, "symmetry": "B1g", "relative_intensity": null, "raman_active": true, "kinetic_energy": "O 82%, V 18%", "motion": "stretches V–O"}, {"frequency_cm-1": 745, "symmetry": "B3u (∥ a)", "relative_intensity": 92, "raman_active": false, "kinetic_energy": "O 72%, V 26%", "motion": "stretches V–O"}, {"frequency_cm-1": 767, "symmetry": "B2u (∥ b)", "relative_intensity": 8, "raman_active": false, "kinetic_energy": "O 68%, V 32%", "motion": "stretches V–O"}, {"frequency_cm-1": 777, "symmetry": "B3g", "relative_intensity": null, "raman_active": true, "kinetic_energy": "O 77%, V 23%", "motion": "stretches V–O"}, {"frequency_cm-1": 830, "symmetry": "B2u (∥ b)", "relative_intensity": 22, "raman_active": false, "kinetic_energy": "O 90%", "motion": "stretches V–O"}, {"frequency_cm-1": 832, "symmetry": "Au", "relative_intensity": null, "raman_active": false, "kinetic_energy": "O 91%", "motion": "stretches V–O"}, {"frequency_cm-1": 847, "symmetry": "B1g", "relative_intensity": null, "raman_active": true, "kinetic_energy": "O 88%", "motion": "stretches V–O"}, {"frequency_cm-1": 851, "symmetry": "B3g", "relative_intensity": null, "raman_active": true, "kinetic_energy": "O 85%, V 15%", "motion": "stretches V–O"}, {"frequency_cm-1": 868, "symmetry": "B3u (∥ a)", "relative_intensity": 2, "raman_active": false, "kinetic_energy": "O 88%", "motion": "stretches V–O"}, {"frequency_cm-1": 868, "symmetry": "B2g", "relative_intensity": null, "raman_active": true, "kinetic_energy": "O 85%", "motion": "stretches V–O"}, {"frequency_cm-1": 903, "symmetry": "B1u (∥ c)", "relative_intensity": 8, "raman_active": false, "kinetic_energy": "O 75%, V 25%", "motion": "stretches V–O"}, {"frequency_cm-1": 927, "symmetry": "Ag", "relative_intensity": null, "raman_active": true, "kinetic_energy": "O 78%, V 22%", "motion": "stretches V–O"}, {"frequency_cm-1": 930, "symmetry": "B2g", "relative_intensity": null, "raman_active": true, "kinetic_energy": "O 75%, V 25%", "motion": "stretches V–O"}]}, "ground_state": {"method": "r²SCAN", "program": "dft", "energy_above_hull_meV_per_atom": 10, "magnetic_order": "none"}, "notes_on_the_results": {"notes": ["The second strongest line, at 745 cm⁻¹, is 92% as strong as the strongest, so a small error could make them change places.", "The Born charges, as means over directions and each element's atoms, are 3.02 for Zn, 5.60 for V and −2.37 for O. A line's dipole needn't follow from the mean Born charges, since their principal values run from 2.46 to 3.93 for Zn, from 4.23 to 6.76 for V and from −4.77 to −0.69 for O.", "The remaining notes are on the crystal's structure and ground state.", "Another structure of this formula, one from the Materials Project in space group C2/m, lies 6 meV per atom below the crystal."]}, "run_times": {"this_property": ["r²SCAN DFPT Γ-point phonons, permittivity and Born charges with their ground state (36 atoms, 40 k-points, further k-points of its own for the field's response): 1.8 min on 16 vCPUs (AMD EPYC)."]}}